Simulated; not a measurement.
{"material": "amorphous Al₇₀Zr₂₄Si₆ oxynitride with 50% N", "nominal_atomic_percent": {"Al": 30.17, "N": 28.45, "O": 28.45, "Si": 2.59, "Zr": 10.34}, "how_its_cells_were_made": "The learned potential PET-MAD-S 1.6 cooled 6 melts of about 101 atoms (starting temperature 3400 to 4100 K) at 76 to 89 K/ps, with its pressure corrected to DFT's, to 45% of their starting temperature, and then to 300 K in a few ps. VASP, in r²SCAN+rVV10 without spin, then relaxed each glass's atoms and volume at 0 K. Springs kept the hot anions from pairing. So fast a quench leaves more disorder than a real glass has, and the composition may really crystallise or unmix.", "cell": "Number 4 of 6. One cell's values scatter about the glass's.", "atoms_in_the_cell": {"Al": 31, "N": 29, "O": 29, "Si": 2, "Zr": 11}, "structure": {"method": "A learned potential's quench, last relaxed in r²SCAN+rVV10 by our DFT code.", "cubic_cell_side_angstrom": 10.496, "positions_angstrom": {"Al": [[1.29, 3.27, 10.02], [5.62, 9.79, 0.86], [4.05, 8.75, 4.34], [8.14, 6.11, 6.6], [1.82, 2.82, 2.45], [0.29, 7.78, 2.73], [2.5, 3.34, 7.75], [0.16, 9.08, 9.9], [4.26, 0.88, 2.91], [6.11, 4.04, 3.29], [0.89, 2.56, 5.44], [9.62, 3.63, 1.64], [7.35, 1.57, 2.33], [6.21, 1.46, 5.42], [3.42, 5.6, 3.28], [1.34, 6.35, 8.37], [5.74, 1.0, 8.75], [8.05, 2.51, 9.67], [2.17, 9.32, 1.73], [8.19, 9.85, 9.09], [4.14, 3.02, 5.22], [8.58, 6.21, 3.58], [6.3, 9.41, 6.55], [3.13, 8.65, 7.19], [3.23, 7.4, 0.53], [3.06, 10.29, 9.91], [1.5, 5.46, 1.22], [10.09, 4.15, 7.35], [1.22, 0.48, 8.03], [3.7, 5.17, 9.56], [8.38, 3.53, 4.86]], "N": [[0.59, 2.54, 1.11], [4.55, 4.48, 4.2], [9.53, 2.71, 6.15], [0.59, 9.58, 2.79], [9.05, 9.53, 0.28], [6.24, 2.75, 9.31], [7.66, 7.04, 0.03], [7.53, 0.12, 5.45], [3.27, 9.87, 3.11], [6.63, 8.61, 1.9], [1.65, 7.35, 1.51], [9.45, 4.47, 3.45], [8.99, 7.66, 2.5], [5.67, 0.99, 1.68], [6.81, 5.78, 3.21], [0.07, 7.37, 9.29], [8.41, 2.37, 1.02], [1.18, 4.46, 8.4], [10.21, 9.93, 8.23], [7.72, 8.56, 7.69], [7.31, 4.71, 5.85], [1.78, 4.71, 2.93], [1.13, 1.77, 3.8], [7.08, 2.57, 3.91], [5.82, 8.55, 4.9], [2.75, 4.2, 0.29], [1.38, 10.22, 0.25], [9.8, 6.01, 7.27], [3.95, 9.04, 0.42]], "O": [[5.81, 4.08, 1.52], [7.44, 5.79, 8.27], [1.73, 2.01, 8.77], [5.28, 5.88, 9.88], [0.3, 6.67, 4.13], [8.2, 1.08, 8.5], [5.5, 2.85, 6.34], [6.41, 10.02, 9.7], [2.82, 6.68, 9.42], [1.73, 7.53, 7.1], [5.65, 0.5, 7.08], [3.76, 7.0, 4.3], [8.44, 0.21, 2.78], [4.61, 1.43, 4.53], [5.38, 6.16, 7.03], [4.18, 1.14, 9.69], [8.17, 7.18, 5.13], [10.27, 5.08, 0.71], [0.92, 0.94, 6.35], [2.59, 9.92, 8.26], [10.07, 9.44, 5.46], [2.97, 9.35, 5.62], [9.07, 3.77, 8.9], [2.65, 2.82, 6.11], [0.82, 4.4, 5.48], [4.0, 4.13, 8.19], [3.41, 2.2, 2.11], [4.1, 6.35, 1.73], [4.84, 8.55, 7.61]], "Si": [[0.51, 5.06, 4.05], [8.16, 8.3, 1.14]], "Zr": [[1.45, 10.35, 4.47], [5.71, 6.33, 5.02], [6.08, 4.22, 7.67], [10.16, 0.58, 1.57], [4.75, 2.68, 0.54], [9.18, 0.66, 6.58], [7.7, 9.09, 3.93], [10.12, 8.11, 7.02], [9.17, 5.92, 9.53], [6.17, 7.41, 8.65], [6.12, 6.31, 1.36]]}}, "density": {"method": "The volume that VASP's r²SCAN+rVV10 gave after the learned potential's quench.", "known_error": "It was 4% from the measured density (root mean square) in 45 oxide glasses and dense films.", "g_per_cm3": 3.97}, "thermal_conductivity": {"method": "Calculated by the harmonic theory of Allen and Feldman, in r²SCAN+rVV10 without spin, by our plane-wave PAW DFT code. That relaxed the cell's atoms again at its volume, to 0.003 eV/Å, and found its force constants by perturbation theory, at 500 eV and Γ. They were interpolated to 4×4×4 wavevectors, with the long-ranged forces of the Born charges. A mode's diffusivity sums its couplings to the others by the heat flux, and we gave that sum's delta function a Gaussian's standard deviation of 1.5 meV, which is four spacings of the lower half of the modes. The modes have Bose–Einstein statistics, and the structure is frozen at every temperature. Anharmonicity, the long free paths of sound waves, any electrons' heat and a film's interfaces are left out.", "known_error": "It usually reads low, and it failed its check on films. For about 55 bulk oxide glasses at room temperature, it gave a median 0.8 of the measured value, and 0.65 to 1.1 for eight in ten. About a quarter of those were measured as diffusivities, which we multiplied by our own heat capacities. For 19 oxide and nitride films the median was 0.8 too, but that range was 0.5 to 1.6, and it predicted the changes between one laboratory's films no better than assuming none. In–Zn and In–Ga–Zn oxides read 0.45 to 0.75, and no oxide of Hf or Zr could be checked. Other temperatures are nearly unchecked, and the cold values can be much lower still, as Si₃N₄'s was at 100 K.", "cautions": ["Some of these results are doubtful; see the notes after them."], "at_300_k_w_per_m_k": 1.23, "along_x_y_and_z_at_300_k_w_per_m_k": [1.21, 1.24, 1.26], "by_temperature_w_per_m_k": {"100 K": 0.489, "150 K": 0.762, "200 K": 0.97, "250 K": 1.12, "300 K": 1.23, "400 K": 1.38, "500 K": 1.46, "600 K": 1.51}, "notes_on_the_results": {"cautions": ["In this cell, the Bragg reflections are near or over our limit for a glass, so there may be some crystalline order."]}}, "dielectric_response": {"method": "Perturbation theory in r²SCAN+rVV10 by our DFT code, on a shifted 2×2×2 mesh, with the ions' part from the harmonic modes at Γ. One soft mode can dominate that part in a cell.", "known_error": "These weren't themselves checked against measurements. In 356 oxide cells both constants were a median 2% above those of a method in VASP, whose static constant erred by about 25% against measured oxides. That one was 1.6 to 1.8 times too high for five of nine films with much La or Zr, and only 0.4 to 0.6 of the four highest measured constants, those of Nb₂O₅, SrTa₂O₆, LaLuO₃ and a bismuth borate.", "electronic_dielectric_constant": 4.48, "static_dielectric_constant": 14.8, "mean_born_charges_e": {"Al": 2.76, "N": -2.64, "O": -2.29, "Si": 3.0, "Zr": 4.67}}, "run_times": ["r²SCAN+rVV10 relaxation, perturbation theory with a field and Allen–Feldman sums in our DFT code (102 atoms): 343 s on 16 vCPUs (AMD EPYC)."]}